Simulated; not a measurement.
{"series": "Sc(Cp)* → Sc(cyclo[CCHCHCHCH])* + H* (Cp is cyclopentadienyl, C5H5) on Al₃Sc(111)", "what_changes": "the layer that covers the face", "about": "These values are gathered from the members' own records, and the series may have further members that aren't given here. A pair of members is compared in the methods that have both. The methods disagree on it if two put it in opposite orders, each by more than any stated margin, and it's otherwise too close to tell if one is within that margin. Signs are counted likewise. A percentage is null where the mean size is within the margin. Agreement between methods doesn't show that they're right.", "quantities": [{"quantity": "the top above the reactants, in eV", "methods_and_checks": ["Plane-wave PAW DFT. rev-vdW-DF2 made the structures and vibrations, from starts that learned potentials proposed, and r²SCAN+rVV10, optB88-vdW and RPBE are single points on those structures. optB88-vdW is close kin to rev-vdW-DF2, so their agreement shows little. RPBE has no dispersion, so it binds large fragments too weakly, to the slab and to each other. A star marks what is adsorbed. Energies are electronic, with no zero-point energy unless they say so. PET-MAD ran with D3 dispersion. A covered cell keeps its whole layer, and no barrier to getting through that is counted. Against 15 barriers of small molecules on Ru, Rh, Ir and NiAl, derived from measurements (three are those of functionals that match molecular beams, one of them RPBE), the mean absolute error was 0.41 eV (46% of the mean size) in rev-vdW-DF2, 0.50 (55%) in r²SCAN+rVV10, 0.35 (39%) in optB88-vdW and 0.16 (18%) in RPBE. On average rev-vdW-DF2 put the 7 from the gas 0.56 eV (77%) too low, the 5 splittings on the surface 0.29 eV (31%) too low and the 3 recombinations 0.28 eV (22%) too high. In rev-vdW-DF2, 29 differences between them of over 0.2 eV (0.87 on average) were 58% off, and 86% had the right sign. So rev-vdW-DF2 missed our pass mark (0.2 eV and 25%, with differences under 50% off and 85% right in sign). RPBE met it. Trends between faces are barely tested. No measured case had a halogen, a precursor or a large ligand, or was on Mo or a silicide. That check is of clean faces. Among spectators only two values were checked, water's binding among O on Ru and CO's barrier to burning among O on Rh (with 0.44 of a layer, against the measured 0.5), and the mean absolute error was 0.18 eV (20% of the mean size) in rev-vdW-DF2, 0.33 (37%) in r²SCAN+rVV10, 0.18 (21%) in optB88-vdW and 0.27 (30%) in RPBE. These are too few for a pass."], "members": [{"member": "none", "rev-vdW-DF2": 1.15, "r²SCAN+rVV10": 1.26, "optB88-vdW": 1.18, "RPBE": 1.38}, {"member": "Sc*, 8 in the cell, or 6.9 a nm²", "note": "Its own record lists doubts.", "rev-vdW-DF2": 0.38, "r²SCAN+rVV10": 0.49, "optB88-vdW": 0.4, "RPBE": 0.92}, {"member": "Al*, 16 in the cell, or 13.8 a nm²", "note": "Its own record lists doubts.", "rev-vdW-DF2": 1.63, "r²SCAN+rVV10": 1.71, "optB88-vdW": 1.69, "RPBE": 1.98}], "agreement": {"margin": 0.05, "all methods but RPBE": {"on_each_member's_sign": {"agree": 3, "disagree": 0}, "on_each_pair's_order": {"agree": 3, "disagree": 0}}, "all methods": {"on_each_member's_sign": {"agree": 3, "disagree": 0}, "on_each_pair's_order": {"agree": 3, "disagree": 0}}, "r²SCAN+rVV10 against rev-vdW-DF2": {"on_each_member's_sign": {"agree": 3, "disagree": 0}, "on_each_pair's_order": {"agree": 3, "disagree": 0}, "mean_difference": 0.1, "mean_absolute_difference_as_percent_of_the_mean_size": 9.5, "mean_absolute_difference_in_changes_between_members_as_percent_of_their_mean_size": 2.4}, "optB88-vdW against rev-vdW-DF2": {"on_each_member's_sign": {"agree": 3, "disagree": 0}, "on_each_pair's_order": {"agree": 3, "disagree": 0}, "mean_difference": 0.0367, "mean_absolute_difference_as_percent_of_the_mean_size": 3.5, "mean_absolute_difference_in_changes_between_members_as_percent_of_their_mean_size": 3.2}, "RPBE against rev-vdW-DF2": {"on_each_member's_sign": {"agree": 3, "disagree": 0}, "on_each_pair's_order": {"agree": 3, "disagree": 0}, "mean_difference": 0.373, "mean_absolute_difference_as_percent_of_the_mean_size": 35.4, "mean_absolute_difference_in_changes_between_members_as_percent_of_their_mean_size": 24.8}}}]}